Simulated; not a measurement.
{"formula": "Y5Ga3", "space_group": "C2/m", "property": "electric field gradients and quadrupole couplings", "method": {"name": "r²SCAN", "program": "dft", "known_error": "These runs use the DFT code's usual PAW data, as the ground state did."}, "notes": ["The gradients are for atoms at rest. Vzz is the tensor's principal value of largest size. A coupling is the size of eQVzz/h, for the isotope's tabulated quadrupole moment Q (Stone, IAEA, INDC(NDS)-0833, 2021). A site's number counts its element's sites in the structure's order."], "caution": "Some of these results are doubtful; see the notes after them.", "structure": {"cell": {"a": 8.623, "b": 14.749, "c": 6.603, "beta": 91.55}, "sites": [["Y", "4g", 0, 0.1445, 0], ["Y", "4h", 0, 0.1866, 0.5], ["Y", "4i", 0.2691, 0, 0.2824], ["Y", "8j", 0.1288, 0.3787, 0.228], ["Ga", "4i", 0.0886, 0, 0.6834], ["Ga", "8j", 0.1991, 0.2981, 0.7918]], "relaxed_in": "r²SCAN", "starting_structure": "a calculated one from the Materials Cloud three-dimensional crystals database, as copied in the data set Massive Atomic Diversity"}, "values": {"sites": {"Y1": {"Vzz_1e21_V_per_m2": -2.54, "asymmetry": 0.38}, "Y2": {"Vzz_1e21_V_per_m2": -4.68, "asymmetry": 0.35}, "Y3": {"Vzz_1e21_V_per_m2": 4.88, "asymmetry": 0.14}, "Y4": {"Vzz_1e21_V_per_m2": 5.05, "asymmetry": 0.88}, "Ga1": {"Vzz_1e21_V_per_m2": 9.35, "asymmetry": 0.0, "Vzz_axis": "towards a neighbouring Ga", "isotope": "69Ga", "quadrupole_coupling_size_MHz": 38.7, "highest_NQR_line_MHz": 19.3}, "Ga2": {"Vzz_1e21_V_per_m2": 9.88, "asymmetry": 0.18, "Vzz_axis": "towards a neighbouring Ga", "isotope": "69Ga", "quadrupole_coupling_size_MHz": 40.8, "highest_NQR_line_MHz": 20.5}}}, "ground_state": {"method": "r²SCAN", "program": "dft", "energy_above_hull_meV_per_atom": 16, "magnetic_order": "ferromagnetic"}, "notes_on_the_results": {"notes": ["By Löwdin's projections in the DFT code, Ga1's p orbital along the axis of Vzz holds 0.76 electrons, and the two across it 1.00 each on average; Ga2's p orbital along the axis of Vzz holds 0.76 electrons, and the two across it 0.98 each on average. These counts move charge from anions to cations, so they compare only between sites with like neighbours, and to about 0.03 electron. In our tests such counts followed large changes of a gradient, but not always those of about 10%.", "At Y1, Y2, Y3 and Y4, a coarser mesh of k-points may change the gradient by up to a quarter, or by 0.04 × 10²¹ V/m² where it is small.", "The gradients are those of the magnetic state, whose order, uneven filling of the orbitals or slight distortion can give a site a gradient or an asymmetry that the structure's symmetry forbids. Where it makes a site's atoms differ, the largest is given. Vzz runs from +4.67 to +4.88 at Y3. An NQR line leaves out the hyperfine field of that order, which would split it.", "Where the asymmetry is near 1, Vzz's sign and axis say little.", "The remaining notes are on the crystal's structure and ground state.", "Another structure of this formula, a measured one (COD 1528255) in space group P4/ncc, lies 6 meV per atom below the crystal.", "DFT often gives a metal weak moments that the real one lacks, so this one's may not be real."]}, "run_times": {"this_property": ["r²SCAN single point with electric field gradients (16 atoms, 480 k-points, spin-polarised): 15 min on 16 vCPUs (Intel Xeon).", "r²SCAN single point with electric field gradients on a coarser k-mesh as a check (16 atoms, 252 k-points, spin-polarised): 3.8 min on 16 vCPUs (Intel Xeon).", "r²SCAN single point, 2 runs (16 atoms, 252 k-points, spin-polarised): 3.2 to 5.8 min each on 16 vCPUs (AMD EPYC).", "Together these used 7.5 vCPU-hours."]}}